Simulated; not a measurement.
{"formula": "Na5IrO6", "space_group": "C2/m", "property": "band gap", "method": {"name": "HSE06, without phonons or spin–orbit coupling", "program": "dft", "known_error": "In our one test on a magnet of a 4d or 5d metal HSE06's gap was about 2 eV wider than the measured one, and in 44 magnetic insulators of 3d metals it missed by 0.7 eV on average."}, "notes": ["The least direct gap is taken within one spin.", "HSE06 with spin–orbit coupling isn't set up here for magnets.", "Spin–orbit coupling, which is left out, may change this gap.", "An atomic sphere holds only a third to three quarters of a 4d or 5d ion's spin.", "Coordinates of k are in the reciprocal axes of the conventional cell.", "The remaining notes are on the crystal's structure and ground state.", "Without a U, r²SCAN can turn an insulating oxide or halide with moments into a metal.", "The magnetic orders were compared without spin–orbit coupling, which is strong on Ir, and can change which is lowest.", "r²SCAN can give a metal moments that are too large, or that the real one lacks, and can choose the wrong order."], "caution": "Some of these results are doubtful; see the notes after them.", "structure": {"cell": {"a": 5.638, "b": 9.69, "c": 5.548, "beta": 110.56}, "sites": [["Na", "2a", 0, 0, 0], ["Na", "4g", 0, 0.3257, 0], ["Na", "4h", 0, 0.1668, 0.5], ["Ir", "2d", 0, 0.5, 0.5], ["O", "4i", 0.2957, 0, 0.7085], ["O", "8j", 0.212, 0.3596, 0.7169]], "relaxed_in": "r²SCAN", "starting_structure": "a calculated one from the Open Quantum Materials Database"}, "values": {"band_gap_eV": 0.76, "gap_type": "indirect, but nearly direct", "valence_top_at": "zone-boundary point k = (0, 1, 0)", "conduction_bottom_at": "Γ", "least_direct_gap_eV": 0.79, "least_direct_gap_at": "zone-boundary point k = (0, 1, 0)", "band_gap_with_spin_orbit_eV": null, "sizes_of_the_largest_moments_within_atomic_spheres_μB": {"Ir": 0.84, "O": 0.21}}, "ground_state": {"method": "r²SCAN", "program": "dft", "energy_above_hull_meV_per_atom": 0, "band_gap_eV": 0.0, "band_gap_with_spin_orbit_eV": 0.0, "magnetic_order": "ferromagnetic"}, "notes_on_the_results": {"notes": ["Both edges belong to the majority spin.", "HSE06 can hold up moments and open a false gap in a compound of a 4d or 5d metal that is really a metal, as many ruthenates and molybdates are.", "The structure was relaxed as a metal's, since r²SCAN leaves it no gap."]}, "run_times": {"this_property": ["HSE06 single point with band energies, 3 runs (12 atoms, 5×5×5 k-mesh, spin-polarised): from 58 s (bands at 17 k-points) to 1.9 min (bands at 5 k-points) on 16 vCPUs, summing to 4.2 min.", "PBEsol+U single point, 6 runs (12 atoms, 3×3×3 k-mesh, spin-polarised): 5 to 10 s each on 4 vCPUs (Intel Xeon), summing to 44 s.", "PBEsol+U search for the lowest filling of the orbitals (12 atoms, 3×3×3 k-mesh, spin-polarised, light settings): 54 s on 4 vCPUs (Intel Xeon).", "Together these used 75 vCPU-minutes."]}}